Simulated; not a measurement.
{"series": "The ions of FeFₙ(CO), in the gas", "what_changes": "the number of F ligands, n", "about": "These values are gathered from the members' own records, and the series may have further members that aren't given here. A pair of members is compared in the methods that have both. The methods disagree on it if two put it in opposite orders, each by more than any stated margin, and it's otherwise too close to tell if one is within that margin. Signs are counted likewise. A percentage is null where the mean size is within the margin. Agreement between methods doesn't show that they're right.", "quantities": [{"quantity": "the vertical ionisation energy, in eV", "methods_and_checks": ["Single points in PySCF, in a triple-zeta basis with diffuse functions (quadruple zeta for CCSD(T)), on ωB97X-D3(BJ) structures, with a shared spin–orbit shift and, unless the value is vertical, zero-point energy. A member may never have been made. The check that follows covers only the members that are marked as within it. On 24 measured vertical ionisation energies of transition metals' compounds (d⁰ and d¹⁰ halides and oxides, metallocenes and two carbonyls), ωB97M-V is off by a mean of 0.22 eV (2.3%), which passes the limit of 5% that was set beforehand, as do its trends."], "members": [{"member": "Fe(CO)", "note": "The methods disagree on the spin of Fe(CO): in CCSD(T) the triplet, at the anion's structure, is 0.06 eV below the relaxed quintet that is given, in electronic energy. The methods disagree on the spin of Fe(CO): the triplet is lower in ωB97M-V, by up to 0.18 eV. The relaxed Fe(CO) is taken as the quintet in every method.", "ωB97M-V": 6.32, "PBE0-D3(BJ)": 6.69, "r²SCAN-D4": 6.99, "B2GP-PLYP-D3(BJ)": 6.58, "CCSD(T)": 6.65}, {"member": "FeF(CO)", "note": "The lowest state of FeF(CO)⁺ at the neutral's structure differs from the neutral's by more than one electron's orbital, so a spectrum's first strong band may be another's. In the reference determinant of B2GP-PLYP-D3(BJ), FeF(CO) is a mixture of spins (⟨S²⟩ is 4.07, against 3.75 for a pure quartet), which makes B2GP-PLYP-D3(BJ) less sure.", "ωB97M-V": 8.69, "PBE0-D3(BJ)": 8.85, "r²SCAN-D4": 9.1, "B2GP-PLYP-D3(BJ)": 8.99, "CCSD(T)": 8.72}, {"member": "FeF2(CO)", "ωB97M-V": 10.22, "PBE0-D3(BJ)": 10.03, "r²SCAN-D4": 9.77, "B2GP-PLYP-D3(BJ)": 10.16, "CCSD(T)": 9.95}], "agreement": {"margin": 0.05, "all methods": {"on_each_member's_sign": {"agree": 3, "disagree": 0}, "on_each_pair's_order": {"agree": 3, "disagree": 0}}, "PBE0-D3(BJ) against ωB97M-V": {"on_each_member's_sign": {"agree": 3, "disagree": 0}, "on_each_pair's_order": {"agree": 3, "disagree": 0}, "mean_difference": 0.113, "mean_absolute_difference_as_percent_of_the_mean_size": 2.9, "mean_absolute_difference_in_changes_between_members_as_percent_of_their_mean_size": 14.4}, "r²SCAN-D4 against ωB97M-V": {"on_each_member's_sign": {"agree": 3, "disagree": 0}, "on_each_pair's_order": {"agree": 3, "disagree": 0}, "mean_difference": 0.21, "mean_absolute_difference_as_percent_of_the_mean_size": 6.1, "mean_absolute_difference_in_changes_between_members_as_percent_of_their_mean_size": 28.7}, "B2GP-PLYP-D3(BJ) against ωB97M-V": {"on_each_member's_sign": {"agree": 3, "disagree": 0}, "on_each_pair's_order": {"agree": 3, "disagree": 0}, "mean_difference": 0.167, "mean_absolute_difference_as_percent_of_the_mean_size": 2.5, "mean_absolute_difference_in_changes_between_members_as_percent_of_their_mean_size": 9.2}, "CCSD(T) against ωB97M-V": {"on_each_member's_sign": {"agree": 3, "disagree": 0}, "on_each_pair's_order": {"agree": 3, "disagree": 0}, "mean_difference": 0.03, "mean_absolute_difference_as_percent_of_the_mean_size": 2.5, "mean_absolute_difference_in_changes_between_members_as_percent_of_their_mean_size": 15.4}}}, {"quantity": "the adiabatic ionisation energy, in eV", "methods_and_checks": ["Single points in PySCF, in a triple-zeta basis with diffuse functions (quadruple zeta for CCSD(T)), on ωB97X-D3(BJ) structures, with a shared spin–orbit shift and, unless the value is vertical, zero-point energy. A member may never have been made. Each ion has the lowest form that any start reached. Other isomers weren't searched for, and may lie lower. The check that follows covers only the members that are marked as within it. On 23 measured adiabatic ionisation energies of transition metals' compounds (small oxides, carbonyls, Cp compounds and three monofluorides), ωB97M-V is off by a mean of 0.22 eV (2.9%), which passes the limit of 5% that was set beforehand, as do its trends."], "members": [{"member": "Fe(CO)", "note": "It's within the check. The methods disagree on the spin of Fe(CO): in CCSD(T) the triplet, at the anion's structure, is 0.06 eV below the relaxed quintet that is given, in electronic energy. The methods disagree on the spin of Fe(CO): the triplet is lower in ωB97M-V, by up to 0.18 eV. The relaxed Fe(CO) is taken as the quintet in every method. ωB97M-V is 0.40 eV from CCSD(T) for this value, so the main value is unsure.", "ωB97M-V": 6.3, "PBE0-D3(BJ)": 6.71, "r²SCAN-D4": 7.06, "B2GP-PLYP-D3(BJ)": 6.6, "CCSD(T)": 6.7}, {"member": "FeF(CO)", "note": "In the reference determinant of B2GP-PLYP-D3(BJ), FeF(CO) is a mixture of spins (⟨S²⟩ is 4.07, against 3.75 for a pure quartet), which makes B2GP-PLYP-D3(BJ) less sure.", "ωB97M-V": 7.81, "PBE0-D3(BJ)": 8.04, "r²SCAN-D4": 8.5, "B2GP-PLYP-D3(BJ)": 8.12, "CCSD(T)": 7.89}, {"member": "FeF2(CO)", "ωB97M-V": 9.98, "PBE0-D3(BJ)": 9.78, "r²SCAN-D4": 9.53, "B2GP-PLYP-D3(BJ)": 9.92, "CCSD(T)": 9.69}], "agreement": {"margin": 0.05, "all methods": {"on_each_member's_sign": {"agree": 3, "disagree": 0}, "on_each_pair's_order": {"agree": 3, "disagree": 0}}, "PBE0-D3(BJ) against ωB97M-V": {"on_each_member's_sign": {"agree": 3, "disagree": 0}, "on_each_pair's_order": {"agree": 3, "disagree": 0}, "mean_difference": 0.147, "mean_absolute_difference_as_percent_of_the_mean_size": 3.5, "mean_absolute_difference_in_changes_between_members_as_percent_of_their_mean_size": 16.6}, "r²SCAN-D4 against ωB97M-V": {"on_each_member's_sign": {"agree": 3, "disagree": 0}, "on_each_pair's_order": {"agree": 3, "disagree": 0}, "mean_difference": 0.333, "mean_absolute_difference_as_percent_of_the_mean_size": 7.9, "mean_absolute_difference_in_changes_between_members_as_percent_of_their_mean_size": 32.9}, "B2GP-PLYP-D3(BJ) against ωB97M-V": {"on_each_member's_sign": {"agree": 3, "disagree": 0}, "on_each_pair's_order": {"agree": 3, "disagree": 0}, "mean_difference": 0.183, "mean_absolute_difference_as_percent_of_the_mean_size": 2.8, "mean_absolute_difference_in_changes_between_members_as_percent_of_their_mean_size": 10.1}, "CCSD(T) against ωB97M-V": {"on_each_member's_sign": {"agree": 3, "disagree": 0}, "on_each_pair's_order": {"agree": 3, "disagree": 0}, "mean_difference": 0.0633, "mean_absolute_difference_as_percent_of_the_mean_size": 3.2, "mean_absolute_difference_in_changes_between_members_as_percent_of_their_mean_size": 18.8}}}, {"quantity": "the adiabatic electron affinity, in eV", "methods_and_checks": ["Single points in PySCF, in a triple-zeta basis with diffuse functions (quadruple zeta for CCSD(T)), on ωB97X-D3(BJ) structures, with a shared spin–orbit shift and, unless the value is vertical, zero-point energy. A member may never have been made. Each ion has the lowest form that any start reached. Other isomers weren't searched for, and may lie lower. The check that follows covers only the members that are marked as within it. On 36 measured adiabatic electron affinities of transition metals' compounds (mostly oxides and carbonyls, with only two halides), ωB97M-V is off by a mean of 0.20 eV (9.8%), which passes the limit of 12% that was set beforehand, as do its trends."], "members": [{"member": "Fe(CO)", "note": "The methods disagree on the spin of Fe(CO): in CCSD(T) the triplet, at the anion's structure, is 0.06 eV below the relaxed quintet that is given, in electronic energy. The methods disagree on the spin of Fe(CO): the triplet is lower in ωB97M-V, by up to 0.18 eV. The relaxed Fe(CO) is taken as the quintet in every method. In ωB97M-V the neutral is 0.14 eV lower at the anion's structure than at its own, so it has a lower form. Its own record has more doubts.", "ωB97M-V": 0.97, "PBE0-D3(BJ)": 0.84, "r²SCAN-D4": 0.89, "B2GP-PLYP-D3(BJ)": 0.72, "CCSD(T)": 1.2}, {"member": "FeF(CO)", "note": "In the reference determinant of B2GP-PLYP-D3(BJ), FeF(CO) is a mixture of spins (⟨S²⟩ is 4.07, against 3.75 for a pure quartet), which makes B2GP-PLYP-D3(BJ) less sure. In ωB97M-V, FeF(CO)⁻ is a mixture of spins (⟨S²⟩ is 2.54, against 2.00 for a pure triplet), and no energy is corrected for that.", "ωB97M-V": 1.26, "PBE0-D3(BJ)": 1.21, "r²SCAN-D4": 1.29, "B2GP-PLYP-D3(BJ)": 0.8, "CCSD(T)": 1.52}, {"member": "FeF2(CO)", "note": "In ωB97M-V, FeF2(CO)⁻ is a mixture of spins (⟨S²⟩ is 4.11, against 3.75 for a pure quartet), and no energy is corrected for that.", "ωB97M-V": 1.49, "PBE0-D3(BJ)": 1.76, "r²SCAN-D4": 2.17, "B2GP-PLYP-D3(BJ)": 1.28, "CCSD(T)": 1.64}], "agreement": {"margin": 0.05, "all methods": {"on_each_member's_sign": {"agree": 3, "disagree": 0}, "on_each_pair's_order": {"agree": 3, "disagree": 0}}, "PBE0-D3(BJ) against ωB97M-V": {"on_each_member's_sign": {"agree": 3, "disagree": 0}, "on_each_pair's_order": {"agree": 3, "disagree": 0}, "mean_difference": 0.03, "mean_absolute_difference_as_percent_of_the_mean_size": 12.1, "mean_absolute_difference_in_changes_between_members_as_percent_of_their_mean_size": 76.9}, "r²SCAN-D4 against ωB97M-V": {"on_each_member's_sign": {"agree": 3, "disagree": 0}, "on_each_pair's_order": {"agree": 3, "disagree": 0}, "mean_difference": 0.21, "mean_absolute_difference_as_percent_of_the_mean_size": 21.2, "mean_absolute_difference_in_changes_between_members_as_percent_of_their_mean_size": 146.2}, "B2GP-PLYP-D3(BJ) against ωB97M-V": {"on_each_member's_sign": {"agree": 3, "disagree": 0}, "on_each_pair's_order": {"agree": 3, "disagree": 0}, "mean_difference": -0.307, "mean_absolute_difference_as_percent_of_the_mean_size": 24.7, "mean_absolute_difference_in_changes_between_members_as_percent_of_their_mean_size": 48.1}, "CCSD(T) against ωB97M-V": {"on_each_member's_sign": {"agree": 3, "disagree": 0}, "on_each_pair's_order": {"agree": 3, "disagree": 0}, "mean_difference": 0.213, "mean_absolute_difference_as_percent_of_the_mean_size": 17.2, "mean_absolute_difference_in_changes_between_members_as_percent_of_their_mean_size": 21.2}}}, {"quantity": "the peak of the total cross section for ionisation by electrons, in Å²", "methods_and_checks": ["The binary-encounter-Bethe (BEB) model, on PySCF's Hartree–Fock orbitals with its threshold moved to DFT's ionisation energy, or on G₀W₀'s levels from ωB97X-D3(BJ). Both have core potentials beyond Ne. On 1 measured peak cross section of a transition metal's compound, BEB on Hartree–Fock's levels is off by 0.30 Å² (2.0%), but that is too few to judge."], "members": [{"member": "Fe(CO)", "note": "The methods disagree on the spin of Fe(CO): in CCSD(T) the triplet, at the anion's structure, is 0.06 eV below the relaxed quintet that is given, in electronic energy. The methods disagree on the spin of Fe(CO): the triplet is lower in ωB97M-V, by up to 0.18 eV. The relaxed Fe(CO) is taken as the quintet in every method.", "BEB on Hartree–Fock's levels": 6.71, "BEB on G₀W₀'s levels": 7.75}, {"member": "FeF(CO)", "note": "In the reference determinant of B2GP-PLYP-D3(BJ), FeF(CO) is a mixture of spins (⟨S²⟩ is 4.07, against 3.75 for a pure quartet), which makes B2GP-PLYP-D3(BJ) less sure.", "BEB on Hartree–Fock's levels": 6.64, "BEB on G₀W₀'s levels": 8.29}, {"member": "FeF2(CO)", "BEB on Hartree–Fock's levels": 7.23, "BEB on G₀W₀'s levels": 8.84}], "agreement": {"BEB on G₀W₀'s levels against BEB on Hartree–Fock's levels": {"on_each_member's_sign": {"agree": 3, "disagree": 0}, "on_each_pair's_order": {"agree": 2, "disagree": 1}, "mean_difference": 1.43, "mean_absolute_difference_as_percent_of_the_mean_size": 20.9, "mean_absolute_difference_in_changes_between_members_as_percent_of_their_mean_size": 103.4}}}, {"quantity": "the mean static electronic polarisability, in Å³", "methods_and_checks": ["ωB97M-V without its VV10 term, in PySCF, with all electrons in x2c-TZVPPall and diffuse functions. The polarisability is the electronic part alone, from the dipole in small static fields. The check that follows covers only the members that are marked as within it. On 16 measured polarisabilities (of hydrides, halides, three metallocenes and OsO4), ωB97M-V is off by a mean of 0.31 Å³ (3.6%), which passes the limit of 6% that was set beforehand, as do its trends."], "members": [{"member": "Fe(CO)", "note": "The methods disagree on the spin of Fe(CO): in CCSD(T) the triplet, at the anion's structure, is 0.06 eV below the relaxed quintet that is given, in electronic energy. The methods disagree on the spin of Fe(CO): the triplet is lower in ωB97M-V, by up to 0.18 eV. The relaxed Fe(CO) is taken as the quintet in every method.", "ωB97M-V": 11.9}, {"member": "FeF(CO)", "note": "In the reference determinant of B2GP-PLYP-D3(BJ), FeF(CO) is a mixture of spins (⟨S²⟩ is 4.07, against 3.75 for a pure quartet), which makes B2GP-PLYP-D3(BJ) less sure.", "ωB97M-V": 7.25}, {"member": "FeF2(CO)", "ωB97M-V": 5.62}]}]}